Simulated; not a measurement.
{"material": "amorphous SiO₂/largely crystalline HfO₂ with an oxide layer of 75% Zr and 25% Dy", "family": "dipole layers between amorphous silica and largely crystalline hafnia", "design": {"dopant": "Dy", "codopant": "Zr", "share": 75}, "added_cations_1e14_per_cm2": {"Dy": 1.81, "Zr": 5.44}, "method": "Learned potentials made this structure. NEP89 quenched the two films, and PET-MAD relaxed them, and then, with every mass set to 25 u, melted the middle of the stack at 5000 K, held it at 3200 K for 4.5 ps, cooled it to 1400 K in 9 ps and then to 100 K, and relaxed it. r²SCAN in our DFT code at 500 eV (PAW, Γ point, dipole correction) then relaxed it for up to 12 steps, towards 0.12 eV/Å. Atoms tagged 0 stayed where the potentials put them, and those tagged 2 moved as one body. The undoped stacks' and crystalline oxides' values were calculated beforehand in our DFT code, with the same PAW files. A threshold shift is the vacuum step of a blank, which is the same stack with a layer of HfO₂, less this stack's. The learned potential is poor for open 4f shells, so it melted Y in place of Dy, and only the DFT relaxation tells the two apart. There Dy is trivalent, with its 4f electrons held in the core, so their levels are left out of the gap.", "check_against_measurements": "This method missed its check: for six elements, differences between mean shifts were 0.32 V off, where 0.25 was allowed and predicting no change gives 0.44. That supports a large change's direction, and not its size. The other quantities are unchecked. Measured with Dy alone, in other stacks: about −0.25 V from a 1 nm cap, of which an unknown share reached the interface (Van Elshocht et al., Journal of Vacuum Science and Technology B 27, 209, 2009). No measured shift was compared for Zr.", "limits": "There is no silicon channel, gate metal or fixed charge, and the layer was put at the interface by hand. The potentials have no explicit long-range electrostatics. PET-MAD's energies favour large dipoles more than r²SCAN's do, so it probably exaggerates differences between layers. The slab's free faces can set its gap. The melt's height is fixed by an assumed volume for each oxide, which the added thickness mostly repeats.", "note": "This is one small glass. Its step scatters from glass to glass by 0.6 to 1.2 V, depending on the layer, so only the mean of many is a prediction. A state's shares are as our DFT code divides it among the atoms, and another division would give other shares.", "caution": "Some of these results are doubtful; see the notes after them.", "zero_of_the_shifts": "The blank only adds HfO₂ to HfO₂, which should shift nothing, yet its vacuum step lies 0.26 ± 0.05 V from that of the stack with no layer, for an unknown cause. So the zero of these shifts is unsure by about that much, and those from the blank were mostly more negative than the measured ones. This layer's mean shift is negative from the blank and positive from the stack with no layer, so the calculation doesn't show which way it moves a threshold.", "threshold_shift_of_all_cells_V": {"mean": -0.199, "standard_error": 0.063, "cells": 128, "mean_from_the_stack_with_no_layer": 0.065}, "r2SCAN": {"vacuum_step_hafnia_less_silica_eV": -0.239, "slab_gap_eV": 4.084, "highest_filled_state_shares": {"O": 0.95, "Si": 0.0, "Hf": 0.05, "Zr": 0.0, "Dy": 0.0}, "lowest_empty_state_shares": {"O": 0.48, "Si": 0.07, "Hf": 0.05, "Zr": 0.4, "Dy": 0.01}, "threshold_shift_V": -0.931, "largest_force_left_eV_per_angstrom": 0.108, "dopants": {"Dy": {"effective_coordination_number": 5.44, "oxygen_bond_angstrom": 2.281, "share_of_its_oxygens_on_Si": 0.08, "share_of_its_oxygens_on_Hf": 0.67}, "Zr": {"effective_coordination_number": 5.08, "oxygen_bond_angstrom": 2.078, "share_of_its_oxygens_on_Si": 0.12, "share_of_its_oxygens_on_Hf": 0.62}}, "Si_O_Si_bridges": 47, "oxygens_on_one_Si": 2, "O_O_bonds": 0}, "structure_from_the_learned_potentials": {"cell_angstrom": [10.5, 10.5, 29.0], "elements": "O O O O O Si Si O O O O O O O Si O O Si O O O Si Si Si Si O O Si O O O Si O Si O O O O O O O Si O O O Si O Si O O Si Si O O Si O Si O O Si Si O O O Si O Si O O Si O Si Hf Hf Hf Hf Hf O O O O Hf O O Hf O Hf Hf Hf O O O O Hf O Hf O O O O O O O O O O O O O O O Hf Hf O Hf O Hf O O O Hf O Hf O O O O Hf O Hf O Hf Hf Hf O O O O O O O O O Hf O O O Zr O Zr Zr Dy O O Zr O O O O O O O Zr O Dy Zr O", "tags": "11101111001111100001111010001011000001101101100001000001001011000110000121212121212221212211122211122221221121121221221211112211111121221221221111111111111111111111111", "positions_angstrom": [[3.006, 8.428, 12.627], [2.345, 7.477, 10.269], [2.214, 4.505, 9.969], [6.349, 4.383, 5.714], [6.982, 8.955, 9.294], [3.128, 7.124, 11.639], [2.03, 4.319, 11.572], [4.706, 7.024, 11.315], [3.03, 7.819, 6.067], [0.044, 4.913, 8.445], [10.306, 0.215, 9.986], [8.234, 3.47, 12.049], [8.318, 9.942, 11.613], [6.31, 5.056, 11.453], [2.915, 10.05, 12.218], [4.617, 9.996, 6.235], [5.6, 1.878, 5.721], [1.66, 4.864, 8.501], [2.139, 3.711, 7.469], [6.706, 4.991, 17.912], [7.309, 7.548, 11.46], [6.776, 3.533, 11.366], [2.462, 8.854, 9.409], [7.954, 4.515, 5.979], [6.157, 6.526, 10.865], [3.749, 8.804, 8.416], [10.024, 2.492, 7.4], [2.183, 3.877, 5.848], [6.671, 2.931, 9.858], [4.959, 3.397, 7.794], [0.342, 9.549, 12.391], [9.696, 3.048, 11.448], [3.728, 3.622, 5.418], [8.817, 10.15, 6.115], [9.662, 0.844, 5.383], [1.021, 2.878, 5.253], [1.15, 9.013, 8.413], [5.687, 2.687, 12.299], [6.357, 6.463, 9.258], [2.187, 6.271, 7.906], [0.453, 4.0, 11.868], [4.229, 2.126, 11.673], [5.723, 0.973, 8.193], [9.422, 8.376, 9.803], [2.562, 10.001, 10.587], [6.803, 7.678, 8.266], [1.872, 5.429, 5.439], [10.202, 9.527, 8.897], [5.679, 7.827, 7.096], [4.223, 0.578, 12.14], [5.149, 3.364, 6.166], [10.038, 2.383, 5.772], [9.385, 9.998, 7.616], [8.171, 4.303, 7.594], [5.798, 0.552, 6.611], [4.258, 2.185, 10.056], [9.48, 3.697, 8.342], [8.848, 3.365, 5.232], [9.979, 1.584, 12.06], [4.233, 8.568, 6.901], [8.014, 8.713, 10.55], [9.417, 3.104, 9.846], [7.244, 10.468, 6.231], [8.555, 5.945, 5.462], [9.135, 7.288, 6.181], [2.285, 0.16, 13.58], [5.418, 2.37, 8.954], [8.223, 7.359, 7.54], [0.26, 7.228, 6.359], [1.817, 6.752, 6.394], [8.934, 8.699, 5.38], [9.927, 0.048, 11.568], [0.868, 1.367, 23.331], [5.444, 5.081, 19.623], [3.462, 3.118, 22.246], [4.462, 8.372, 19.511], [8.71, 6.617, 22.223], [2.994, 3.102, 12.094], [2.346, 4.866, 21.951], [9.238, 8.837, 14.381], [7.591, 4.868, 21.939], [7.715, 3.182, 18.178], [4.833, 3.122, 23.72], [7.275, 10.112, 23.756], [6.127, 1.366, 23.343], [3.771, 10.228, 20.095], [3.463, 6.619, 22.244], [10.357, 1.533, 19.644], [8.708, 10.117, 22.222], [2.019, 3.115, 23.768], [0.423, 0.175, 15.627], [3.507, 3.244, 20.157], [0.845, 3.404, 19.545], [6.127, 4.867, 23.34], [10.077, 3.117, 23.698], [0.872, 4.865, 23.333], [1.836, 4.003, 15.188], [4.387, 2.58, 15.1], [4.113, 4.876, 18.224], [4.872, 1.374, 21.761], [4.873, 8.368, 21.76], [7.276, 6.618, 23.754], [2.018, 6.618, 23.76], [5.607, 0.021, 15.058], [7.592, 8.367, 21.936], [10.119, 1.371, 21.742], [8.75, 3.171, 20.078], [0.647, 7.442, 15.766], [10.12, 8.371, 21.743], [4.666, 7.963, 17.467], [8.528, 6.19, 15.734], [6.129, 8.365, 23.338], [9.877, 4.978, 19.652], [7.275, 3.118, 23.756], [0.871, 8.368, 23.331], [6.1, 6.98, 19.795], [3.46, 10.12, 22.243], [4.831, 10.12, 23.715], [8.717, 6.572, 20.153], [2.017, 10.118, 23.764], [2.794, 7.339, 16.717], [0.929, 6.263, 19.805], [6.017, 9.419, 16.91], [8.835, 9.975, 20.138], [10.078, 6.618, 23.698], [4.832, 6.619, 23.72], [6.199, 9.477, 19.037], [7.814, 8.301, 19.438], [1.842, 5.423, 17.391], [6.442, 6.128, 16.145], [6.464, 4.473, 15.017], [2.386, 4.845, 19.335], [8.709, 3.118, 22.223], [4.308, 1.584, 19.131], [2.344, 1.37, 21.948], [10.12, 4.866, 21.745], [3.653, 6.404, 20.154], [2.347, 8.371, 21.95], [4.87, 4.872, 21.76], [5.988, 2.82, 19.229], [10.076, 10.123, 23.697], [7.591, 1.367, 21.945], [2.721, 8.99, 15.596], [0.679, 8.492, 19.635], [9.295, 1.654, 17.96], [7.376, 7.739, 17.512], [7.888, 1.127, 14.163], [9.103, 7.992, 16.29], [7.975, 9.936, 16.26], [0.919, 9.22, 14.426], [3.387, 4.08, 16.256], [3.381, 0.699, 15.756], [3.164, 2.364, 17.571], [9.323, 4.517, 17.826], [6.346, 2.526, 14.774], [2.501, 5.746, 12.238], [6.48, 8.024, 15.159], [9.785, 8.255, 18.282], [2.39, 8.18, 18.58], [7.16, 2.168, 16.551], [4.192, 6.005, 15.839], [9.596, 3.071, 15.335], [7.352, 9.676, 14.203], [0.99, 10.46, 19.507], [0.002, 4.91, 15.949], [9.226, 1.312, 15.888], [4.668, 0.331, 17.506]]}, "structure_after_r2SCAN": {"cell_angstrom": [10.5, 10.5, 29.0], "elements": "O O O O O Si Si O O O O O O O Si O O Si O O O Si Si Si Si O O Si O O O Si O Si O O O O O O O Si O O O Si O Si O O Si Si O O Si O Si O O Si Si O O O Si O Si O O Si O Si Hf Hf Hf Hf Hf O O O O Hf O O Hf O Hf Hf Hf O O O O Hf O Hf O O O O O O O O O O O O O O O Hf Hf O Hf O Hf O O O Hf O Hf O O O O Hf O Hf O Hf Hf Hf O O O O O O O O O Hf O O O Zr O Zr Zr Dy O O Zr O O O O O O O Zr O Dy Zr O", "tags": "11101111001111100001111010001011000001101101100001000001001011000110000121212121212221212211122211122221221121121221221211112211111121221221221111111111111111111111111", "positions_angstrom": [[3.007, 8.469, 12.569], [2.338, 7.476, 10.247], [2.196, 4.526, 9.971], [6.349, 4.383, 5.714], [6.958, 8.978, 9.244], [3.118, 7.144, 11.624], [1.966, 4.354, 11.578], [4.694, 7.047, 11.291], [3.03, 7.819, 6.067], [0.044, 4.913, 8.445], [10.275, 0.272, 9.913], [8.18, 3.48, 12.023], [8.222, 10.057, 11.464], [6.308, 5.087, 11.438], [2.849, 10.072, 12.159], [4.617, 9.996, 6.235], [5.6, 1.878, 5.721], [1.66, 4.864, 8.501], [2.139, 3.711, 7.469], [6.369, 4.98, 17.607], [7.273, 7.618, 11.436], [6.729, 3.553, 11.344], [2.454, 8.85, 9.395], [7.954, 4.515, 5.979], [6.146, 6.555, 10.861], [3.749, 8.804, 8.416], [10.024, 2.492, 7.4], [2.183, 3.877, 5.848], [6.638, 2.941, 9.842], [4.959, 3.397, 7.794], [0.197, 9.495, 12.22], [9.646, 3.076, 11.44], [3.728, 3.622, 5.418], [8.817, 10.15, 6.115], [9.662, 0.844, 5.383], [1.021, 2.878, 5.253], [1.15, 9.013, 8.413], [5.586, 2.725, 12.217], [6.363, 6.472, 9.256], [2.187, 6.271, 7.906], [0.378, 4.067, 11.826], [4.13, 2.142, 11.619], [5.723, 0.973, 8.193], [9.402, 8.388, 9.792], [2.519, 10.021, 10.53], [6.803, 7.678, 8.266], [1.872, 5.429, 5.439], [10.202, 9.527, 8.897], [5.679, 7.827, 7.096], [4.156, 0.6, 12.097], [5.149, 3.364, 6.166], [10.038, 2.383, 5.772], [9.385, 9.998, 7.616], [8.171, 4.303, 7.594], [5.798, 0.552, 6.611], [4.198, 2.185, 10.006], [9.48, 3.697, 8.342], [8.848, 3.365, 5.232], [9.946, 1.608, 12.029], [4.233, 8.568, 6.901], [7.983, 8.758, 10.502], [9.382, 3.107, 9.834], [7.244, 10.468, 6.231], [8.555, 5.945, 5.462], [9.135, 7.288, 6.181], [2.072, 0.202, 13.405], [5.395, 2.365, 8.951], [8.223, 7.359, 7.54], [0.26, 7.228, 6.359], [1.817, 6.752, 6.394], [8.934, 8.699, 5.38], [9.845, 0.1, 11.478], [0.473, 1.348, 22.981], [5.076, 5.056, 19.291], [3.068, 3.098, 21.896], [4.091, 8.344, 19.184], [8.316, 6.598, 21.872], [2.9, 3.1, 12.041], [1.951, 4.847, 21.6], [8.952, 8.87, 14.123], [7.196, 4.849, 21.588], [7.37, 3.169, 17.876], [4.438, 3.102, 23.369], [6.88, 10.092, 23.406], [5.732, 1.346, 22.992], [3.397, 10.206, 19.751], [3.068, 6.6, 21.893], [10.019, 1.517, 19.324], [8.314, 10.098, 21.872], [1.625, 3.096, 23.417], [0.142, 0.217, 15.402], [3.139, 3.229, 19.813], [0.476, 3.38, 19.216], [5.733, 4.848, 22.989], [9.683, 3.098, 23.348], [0.477, 4.845, 22.982], [1.53, 4.084, 14.772], [4.032, 2.539, 14.81], [3.758, 4.852, 17.873], [4.478, 1.354, 21.41], [4.478, 8.348, 21.409], [6.882, 6.598, 23.403], [1.623, 6.598, 23.409], [5.297, -0.0, 14.787], [7.197, 8.347, 21.585], [9.725, 1.351, 21.391], [8.381, 3.16, 19.742], [0.327, 7.433, 15.481], [9.726, 8.352, 21.393], [4.313, 7.952, 17.142], [8.199, 6.164, 15.407], [5.734, 8.345, 22.987], [9.514, 4.967, 19.313], [6.881, 3.099, 23.405], [0.477, 8.349, 22.98], [5.728, 6.957, 19.469], [3.066, 10.101, 21.892], [4.437, 10.101, 23.364], [8.344, 6.538, 19.806], [1.622, 10.099, 23.413], [2.446, 7.302, 16.424], [0.568, 6.233, 19.456], [5.664, 9.402, 16.604], [8.441, 9.951, 19.794], [9.684, 6.599, 23.347], [4.437, 6.6, 23.369], [5.835, 9.443, 18.716], [7.445, 8.272, 19.113], [1.484, 5.38, 17.044], [6.116, 6.098, 15.842], [6.121, 4.405, 14.771], [2.024, 4.812, 18.98], [8.314, 3.099, 21.873], [3.963, 1.569, 18.84], [1.95, 1.35, 21.598], [9.725, 4.846, 21.395], [3.277, 6.366, 19.8], [1.952, 8.352, 21.599], [4.476, 4.853, 21.41], [5.627, 2.821, 18.913], [9.681, 10.104, 23.346], [7.196, 1.347, 21.594], [2.398, 8.994, 15.377], [0.32, 8.455, 19.323], [8.97, 1.649, 17.649], [7.016, 7.699, 17.187], [7.562, 1.11, 13.895], [8.749, 7.965, 15.992], [7.644, 9.903, 15.98], [0.638, 9.226, 14.252], [3.047, 4.081, 15.895], [3.0, 0.726, 15.56], [2.777, 2.349, 17.249], [8.973, 4.495, 17.485], [5.996, 2.449, 14.549], [2.48, 5.773, 12.219], [6.184, 7.992, 14.832], [9.434, 8.224, 17.961], [2.031, 8.15, 18.272], [6.836, 2.095, 16.297], [3.85, 5.996, 15.513], [9.302, 3.038, 15.029], [7.04, 9.655, 13.927], [0.615, 10.423, 19.208], [-0.335, 4.899, 15.624], [8.905, 1.293, 15.61], [4.363, 0.352, 17.224]]}, "notes_on_the_results": {"known_limit": "Where our DFT code holds a lanthanide's 4f shell in the core, it uses pslibrary's PAW files with an added f projector. That projector was set by agreement with VASP, so a repeat in VASP isn't wholly independent. "}, "run_times": ["melt and quench of 2 cells with the learned potential PET-MAD, 64 runs (167 atoms): 2,020 to 5,222 s each on 4 vCPUs (AMD EPYC, Intel Xeon).", "r²SCAN relaxation in our DFT code, 128 runs (167 atoms): 122 to 805 s each on 16 vCPUs (AMD EPYC, Intel Xeon).", "HSE06 single point in our DFT code, 4 runs (167 atoms): 458 to 646 s each on 16 vCPUs (AMD EPYC)."]}